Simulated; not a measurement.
{"formula": "In2O3", "space_group": "Ia-3", "property": "pair of antisites", "of": {"defect": "In and O on each other's sites", "ends_as": "another defect, in which an exchanged atom lies far from the site that it was given", "charge": 0}, "method": {"name": "r²SCAN supercell, relaxed in a fixed cell", "program": "dft", "known_error": "It wasn't checked against measurement; in seven tests a larger cell changed it by up to 0.34 eV, and may change it by more where the two atoms aren't neighbours or leave their sites."}, "notes": ["Two nearby atoms of unlike elements, from among In and O, were exchanged in a supercell of 80 atoms that repeats every 10.2 Å, and all atoms were relaxed in the fixed cell.", "This functional tends to spread electrons that may really be localised, with a distortion and a deep level, and no starting structure was made to localise one.", "Only the neutral defect was calculated, though in a crystal with a gap a charged one may cost less.", "An element's sites are numbered in the order in which the structure lists them.", "The remaining notes are on the crystal's structure and ground state.", "The gap of an oxide of Zn, Cd, In or tetravalent Sn in r²SCAN is often half the real one."], "caution": "Some of these results are doubtful; see the notes after them.", "structure": {"cell": {"a": 10.158}, "sites": [["In", "8a", 0, 0, 0], ["In", "24d", 0.2839, 0, 0.25], ["O", "48e", 0.0954, 0.1401, 0.6321]], "relaxed_in": "r²SCAN", "starting_structure": "a measured one from the Crystallography Open Database"}, "values": {"energy_to_exchange_two_nearby_atoms_eV": 12.44}, "ground_state": {"method": "r²SCAN", "program": "dft", "energy_above_hull_meV_per_atom": 0, "magnetic_order": "none"}, "notes_on_the_results": {"notes": ["The cheapest pair that stays exchanged is In2–O (4.34 Å), whose exchange takes 12.44 eV.", "The exchanged O ends 1.9 Å and the exchanged In ends 1.2 Å from the site that it was given, so the energy is that of what the swap turns into, and not of a plain pair of antisites. The distances that shorten by 0.4 Å or more, to under 3.6 Å, are 1 In–O from 3.86 to 2.06 Å, 1 In–O from 2.96 to 2.11 Å, 1 In–In from 3.83 to 2.96 Å, 2 In–O from 3.31 to 2.21 Å, 1 In–In from 4.01 to 3.12 Å, 1 O–O from 2.14 to 1.47 Å and 15 more, which may include new bonds. Besides, 2 O and 1 In move by 0.6 to 1.9 Å.", "The crystal's gap in r²SCAN is 1.66 eV, and the swap leaves 6.0 electrons in it, about 0.5 eV above the valence band (from 0.3 to 0.7 eV in this cell), and 4.0 electrons in the conduction band or near it. Further filled levels lie up to about 0.2 eV above the valence band. Electrons or holes crowd the band of so small a cell, and an estimate of that, 0.06 eV, has been taken off the energy. Even so, the swap's energy can lie 0.5 eV from a lone one's.", "A learned potential (PET-OMat) gave DFT its first guesses, and found no other low minimum by pushing the atoms around this pair, leaving aside any in which it goes back. Also relaxed: In2–O (4.28 Å), 0.40 eV higher; In2–O (4.30 Å), 0.53 eV higher. In1–O (2.18 Å), In2–O (2.21 Å), In2–O (2.23 Å) and In2–O (2.14 Å) don't count, since on relaxing one of the two atoms goes back to its own site. In1–O (4.01 Å), In2–O (3.83 Å) and In2–O (4.03 Å) don't count, since in that potential one of the two atoms goes back to its own site. Further pairs were relaxed only with that potential, which can't rule out In1–O (4.11 Å), In1–O (4.55 Å), In2–O (4.17 Å) and In2–O (4.31 Å). The relaxation kept any symmetry that the pair has, which may be all that stops its atoms from going back."]}, "run_times": {"this_property": ["The learned potential PET-OMat, relaxations of a supercell with an antisite pair, 2 runs (80 atoms): 61 s (4 defect positions) and 1.9 min (10 defect positions) on 16 vCPUs (AMD EPYC).", "r²SCAN relaxation in a fixed cell, 9 runs (80 atoms, 2×2×2 k-mesh): from 75 s (4 steps) to 19 min (22 steps) on 16 vCPUs, summing to 92 min.", "r²SCAN single point, 17 runs (80 atoms): from 77 s to 3.7 min (both of those: 2×2×2 k-mesh, spin-polarised) on 16 vCPUs, summing to 37 min.", "r²SCAN single point, 2 runs (40 atoms): 17 s (16 k-points) and 23 s (54 k-points) on 4 vCPUs (Intel Xeon).", "Together these used 35 vCPU-hours.", "Its runs, timed or not, include those on the perfect crystal."]}}